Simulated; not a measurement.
{"formula": "Ca2PdSnO6", "space_group": "P2_1/c", "property": "band gap", "method": {"name": "HSE06, without phonons or spin–orbit coupling, but for the values that name the coupling", "program": "dft", "known_error": "We have no test on such crystals, and in our tests on nine compounds of Pd, Pt or Ir without moments, none an oxide, fluoride or chloride, HSE06 missed the measured gap by 0.3 eV on average, either way."}, "notes": ["The change that spin–orbit coupling makes to the gap is from HSE06 made self-consistent with it.", "Coordinates of k are in the reciprocal axes of the conventional cell."], "structure": {"cell": {"a": 5.449, "b": 5.621, "c": 9.441, "beta": 124.65}, "sites": [["Ca", "4e", 0.2328, 0.0581, 0.749], ["Pd", "2a", 0, 0, 0], ["Sn", "2d", 0.5, 0, 0.5], ["O", "4e", 0.1408, 0.2035, 0.4462], ["O", "4e", 0.2443, 0.7001, 0.4455], ["O", "4e", 0.3508, 0.0365, 0.2466]], "relaxed_in": "r²SCAN", "starting_structure": "a calculated one from the Alexandria database"}, "values": {"band_gap_eV": 2.5, "gap_type": "direct", "valence_top_at": "zone-boundary point k = (0.5, 0.5, −0.5)", "conduction_bottom_at": "zone-boundary point k = (0.5, 0.5, −0.5)", "least_direct_gap_eV": 2.5, "band_gap_with_spin_orbit_eV": 2.47, "least_direct_gap_with_spin_orbit_eV": 2.47}, "ground_state": {"method": "r²SCAN", "program": "dft", "energy_above_hull_meV_per_atom": 35, "band_gap_eV": 1.35, "band_gap_with_spin_orbit_eV": 1.31, "magnetic_order": "none"}, "run_times": {"this_property": ["HSE06 single point (20 atoms, 64 k-points): 30 s on 16 vCPUs (AMD EPYC).", "HSE06 single point with band energies (20 atoms, 18 k-points, bands at 1 k-point): 14 s on 16 vCPUs (AMD EPYC).", "HSE06+SOC single point with band energies (20 atoms, 18 k-points, bands at 1 k-point): 1.8 min on 16 vCPUs (AMD EPYC).", "Together these used 41 vCPU-minutes."]}}